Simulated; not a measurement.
{"material": "amorphous Al₇₁Hf₁₈Si₁₁ oxide", "family": "amorphous high-κ oxides", "design": {"base": "Al", "second": "Hf", "second_percent": 18, "third": "Si", "third_percent": 11, "fourth": null, "fourth_percent": 0, "nitrogen": 0}, "nominal_atomic_percent": {"Al": 26.84, "Hf": 6.81, "O": 62.19, "Si": 4.16}, "method": "One cell of this glass, which learned potentials quenched from the melt and DFT then relaxed. One cell's values scatter about the glass's. Springs kept the hot anions from pairing. So fast a quench leaves more disorder than a real glass has, and the composition may really crystallise or unmix. VASP then calculated the cells in r²SCAN+rVV10 at one k-point, without spin. A cell counts as relaxed if no force is over 0.15 eV/Å. A learned potential proposes how the ions follow a strain or a field, and directions in which it slides are pinned. That can leave one cell's modulus a fifth too high. The moduli are Voigt's averages, an upper bound. Neighbours are counted within 1.32 times the cation's usual distance to its three nearest anions, and their means are over the cations. The mean bond length averages each kind of bond's median. The formation energy is from the elements' crystals and molecules, whose runs had their own cutoff and k-meshes, with no correction. The electrons' responses are plain r²SCAN's. The spectrum is of independent electrons on a finer mesh, with the empty bands raised by HSE06's shift. Tauc's line is fitted where α is 30,000 to 200,000 per cm, and no gap is given where it ends well below the cells' lowest transitions. The index is at 633 nm, from ε∞ in a finite field, with that spectrum's dispersion.", "check_against_measurements": {"summary": "Against measurements on dense films and bulk glasses of oxides and oxynitrides, this method's mean error, and its root-mean-square error in a change, were: density 1% low and 5% (45 cases); Young's modulus 18% low and 21% (29 cases); index 1% high and 3% (34 cases); dielectric constant κ 3% low and 37% (76 cases); Tauc gap 13% low and 23% (31 cases, and 1 with no value). Over amorphous materials of all sorts, they were 1% high and 2% for 50 bond lengths, and 1% high and 13% for 53 coordination numbers. No formation energy or thermal conductivity was compared.", "properties": {"density": {"bar": "met", "least_change_taken_as_resolved": "12%"}, "Young's modulus": {"bar": "missed, with an error in a change of 21% (23% among films), against a bar of 11% and 64% for predicting no change", "least_change_taken_as_resolved": "26%"}, "refractive index": {"bar": "missed, with an error in a change of 4.1% among films, against a bar of 3.5% and 19% for predicting no change", "least_change_taken_as_resolved": "7%"}, "dielectric constant κ": {"bar": "missed, with an error in a change of 37% (45% among films), against a bar of 15% and 90% for predicting no change", "least_change_taken_as_resolved": "57%"}, "Tauc gap": {"bar": "missed, with an error in a change of 23%, against a bar of 9% and 39% for predicting no change", "least_change_taken_as_resolved": "26%"}, "mean bond length": {"bar": "missed, with an error in a change of 2.7% among films, against a bar of 2% and 22% for predicting no change", "least_change_taken_as_resolved": "4%"}, "mean coordination number": {"bar": "missed, with an error in a change of 13% (15% among films), against a bar of 10% and 69% for predicting no change", "least_change_taken_as_resolved": "17%"}}}, "atoms_in_the_cell": {"Al": 28, "Hf": 7, "O": 64, "Si": 4}, "density_g_per_cm3": 4.25, "youngs_modulus_gpa": 140.469, "mean_coordination": 4.821, "mean_bond_length_angstrom": 1.865, "formation_energy_ev_per_atom": -3.271, "static_dielectric_constant": 8.187, "refractive_index": 1.712, "tauc_gap_ev": 6.14, "bulk_modulus_gpa": 114.73, "shear_modulus_gpa": 54.196, "electronic_dielectric_constant": 2.88, "hse06_gap_between_levels_at_gamma_ev": 5.711, "failures": [], "structure_from_the_learned_potential": {"cubic_cell_side_angstrom": 10.713, "positions_angstrom": {"Al": [[5.886, 4.315, 5.579], [6.943, 6.331, 0.126], [0.998, 9.219, 5.514], [6.464, 3.504, 10.445], [1.48, 1.94, 4.984], [0.068, 7.505, 2.757], [0.777, 5.798, 5.352], [8.415, 6.146, 4.558], [3.08, 10.519, 4.389], [1.118, 10.358, 9.605], [3.862, 8.21, 6.45], [8.117, 8.037, 2.351], [3.539, 4.101, 4.105], [6.001, 9.77, 8.123], [7.388, 5.797, 7.452], [8.349, 4.361, 1.243], [3.052, 0.226, 7.389], [6.127, 0.469, 0.475], [8.969, 5.022, 9.486], [2.186, 7.767, 10.679], [1.964, 3.947, 6.916], [1.315, 4.79, 10.303], [8.182, 0.312, 6.125], [0.125, 1.014, 7.458], [1.863, 5.706, 2.246], [3.219, 10.378, 1.07], [5.346, 8.514, 0.208], [5.446, 9.498, 3.121]], "Hf": [[5.375, 1.411, 5.858], [3.835, 2.355, 9.423], [8.837, 3.49, 5.942], [2.258, 2.827, 1.629], [4.289, 5.717, 8.652], [0.479, 10.292, 2.481], [0.784, 7.002, 8.097]], "O": [[7.476, 4.669, 4.893], [10.682, 5.423, 9.435], [4.858, 5.456, 4.415], [7.302, 9.549, 3.11], [9.664, 7.74, 8.15], [2.162, 3.255, 10.26], [10.518, 2.656, 4.47], [9.019, 9.486, 6.182], [8.124, 6.914, 6.232], [3.162, 1.02, 5.722], [1.08, 6.244, 3.666], [2.257, 4.526, 5.271], [10.51, 0.597, 9.076], [8.666, 4.504, 7.636], [0.462, 8.808, 3.855], [1.309, 8.557, 9.373], [1.4, 7.25, 1.452], [5.011, 4.109, 9.697], [9.218, 6.811, 3.116], [3.568, 8.781, 0.235], [5.726, 5.331, 7.108], [0.717, 7.522, 6.126], [4.719, 7.917, 3.057], [3.251, 3.988, 8.04], [1.101, 0.274, 4.496], [2.52, 2.543, 3.643], [4.47, 1.507, 7.701], [7.168, 1.056, 1.758], [9.388, 0.714, 3.021], [7.141, 8.485, 7.908], [8.757, 5.888, 0.532], [8.27, 3.531, 10.304], [7.475, 5.981, 9.169], [9.752, 8.881, 1.858], [4.905, 10.661, 4.302], [7.435, 0.95, 4.593], [1.155, 2.374, 6.754], [2.79, 9.032, 5.326], [9.342, 1.516, 6.619], [3.487, 1.455, 0.772], [6.896, 7.884, 1.024], [6.585, 4.715, 1.059], [3.226, 4.603, 2.395], [5.278, 7.748, 5.594], [2.591, 0.576, 9.073], [1.22, 10.319, 7.016], [4.756, 3.107, 4.932], [6.687, 0.217, 7.001], [2.653, 10.245, 2.715], [8.973, 3.367, 2.485], [6.987, 6.986, 3.722], [4.314, 9.59, 7.495], [0.951, 4.531, 1.301], [1.402, 10.261, 0.64], [6.812, 2.853, 6.325], [2.456, 6.133, 9.913], [0.527, 1.815, 2.009], [3.163, 7.003, 7.522], [9.834, 5.151, 5.157], [5.991, 9.917, 9.902], [5.113, 10.1, 1.482], [0.84, 5.228, 7.115], [5.791, 1.891, 10.284], [5.277, 6.91, 10.065]], "Si": [[7.766, 0.418, 3.092], [5.421, 6.977, 4.186], [8.531, 8.256, 7.133], [10.021, 2.299, 2.983]]}}, "structure_relaxed_by_dft": {"cubic_cell_side_angstrom": 10.707, "positions_angstrom": {"Al": [[5.88, 4.304, 5.582], [6.931, 6.336, 0.121], [1.0, 9.204, 5.508], [6.469, 3.502, 10.438], [1.491, 1.936, 4.979], [0.071, 7.501, 2.753], [0.778, 5.788, 5.351], [8.41, 6.143, 4.558], [3.075, 10.51, 4.38], [1.111, 10.349, 9.601], [3.852, 8.199, 6.444], [8.117, 8.034, 2.348], [3.536, 4.096, 4.104], [5.988, 9.765, 8.115], [7.381, 5.793, 7.447], [8.344, 4.377, 1.255], [3.045, 0.224, 7.384], [6.123, 0.473, 0.468], [8.964, 5.023, 9.482], [2.182, 7.765, 10.67], [1.957, 3.938, 6.918], [1.316, 4.782, 10.3], [8.172, 0.32, 6.12], [0.121, 1.011, 7.453], [1.87, 5.705, 2.244], [3.217, 10.37, 1.067], [5.342, 8.516, 0.205], [5.446, 9.487, 3.113]], "Hf": [[5.365, 1.4, 5.848], [3.844, 2.35, 9.413], [8.832, 3.492, 5.943], [2.27, 2.826, 1.628], [4.281, 5.707, 8.649], [0.48, 10.287, 2.481], [0.78, 6.989, 8.095]], "O": [[7.467, 4.676, 4.905], [10.678, 5.415, 9.431], [4.848, 5.449, 4.415], [7.301, 9.548, 3.109], [9.656, 7.738, 8.146], [2.174, 3.258, 10.26], [10.518, 2.649, 4.47], [9.006, 9.487, 6.174], [8.124, 6.908, 6.229], [3.163, 1.011, 5.718], [1.085, 6.24, 3.666], [2.25, 4.515, 5.27], [10.499, 0.604, 9.074], [8.67, 4.509, 7.638], [0.462, 8.799, 3.857], [1.307, 8.552, 9.362], [1.398, 7.244, 1.449], [5.018, 4.111, 9.688], [9.215, 6.815, 3.126], [3.563, 8.779, 0.229], [5.717, 5.324, 7.107], [0.715, 7.508, 6.124], [4.708, 7.909, 3.055], [3.245, 3.984, 8.041], [1.109, 0.273, 4.484], [2.532, 2.537, 3.639], [4.467, 1.503, 7.695], [7.145, 1.071, 1.764], [9.384, 0.716, 3.012], [7.126, 8.478, 7.901], [8.755, 5.9, 0.532], [8.273, 3.536, 10.312], [7.465, 5.974, 9.164], [9.746, 8.879, 1.856], [4.906, 10.649, 4.295], [7.435, 0.966, 4.589], [1.159, 2.362, 6.749], [2.789, 9.024, 5.319], [9.337, 1.52, 6.614], [3.494, 1.445, 0.764], [6.889, 7.886, 1.022], [6.58, 4.719, 1.055], [3.233, 4.601, 2.395], [5.274, 7.742, 5.593], [2.579, 0.578, 9.064], [1.216, 10.313, 7.003], [4.744, 3.102, 4.94], [6.674, 0.212, 6.988], [2.657, 10.235, 2.71], [8.964, 3.363, 2.486], [6.982, 6.984, 3.719], [4.302, 9.579, 7.491], [0.955, 4.52, 1.308], [1.401, 10.252, 0.639], [6.813, 2.845, 6.315], [2.458, 6.126, 9.916], [0.539, 1.817, 2.01], [3.146, 6.991, 7.51], [9.828, 5.14, 5.148], [5.978, 9.918, 9.889], [5.116, 10.091, 1.477], [0.831, 5.215, 7.112], [5.795, 1.895, 10.267], [5.269, 6.912, 10.057]], "Si": [[7.761, 0.427, 3.088], [5.416, 6.97, 4.183], [8.52, 8.255, 7.129], [10.021, 2.299, 2.979]]}}, "run_times": ["melt and quench on the learned potential PET-MAD-S 1.6 (with VASP's single points, to correct its pressure), 6 runs (98 to 103 atoms): 7,301 to 9,605 s each on 4 vCPUs (AMD EPYC).", "r²SCAN+rVV10 relaxation in VASP, 6 runs (98 to 103 atoms): 209 to 285 s each on 16 vCPUs (AMD EPYC, Intel Xeon).", "r²SCAN response to a field in VASP, 4 runs (98 to 103 atoms): 718 to 3,497 s each on 16 vCPUs (AMD EPYC).", "r²SCAN+rVV10 force constants in VASP, 4 runs (98 to 103 atoms): 379 to 793 s each on 16 vCPUs (AMD EPYC).", "r²SCAN+rVV10 elastic constants in VASP, 6 runs (98 to 103 atoms): 538 to 1,050 s each on 16 vCPUs (AMD EPYC, Intel Xeon).", "HSE06 levels in VASP, 4 runs (98 to 103 atoms): 91 to 207 s each on 16 vCPUs (AMD EPYC, Intel Xeon).", "r²SCAN optical spectrum in VASP, 4 runs (98 to 103 atoms): 353 to 605 s each on 16 vCPUs (AMD EPYC, Intel Xeon)."]}